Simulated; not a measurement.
{"material": "NbO on c-BN(110)", "family": "contacts to nitride semiconductors", "design": {"semiconductor": "c-BN", "face": "(110)", "contact": "NbO"}, "name": "NbO on c-BN(110)", "semiconductor": "c-BN", "semiconductor_face": "(110)", "contact": "NbO", "contact_structure": "relaxed from COD 1010410", "contact_space_group": "Pm-3m", "spin": "none, so any magnetic order is left out", "terminating_element": null, "segregated_element": null, "method": "Periodic cells of alternating semiconductor and contact, each with two interfaces and its own orientation of the contact, which takes the strain. The learned potential PET-MAD chose each cell's endings and arrangement. Our DFT code then relaxed all but the semiconductor's middle in r²SCAN (PAW, 480 eV). A barrier joins r²SCAN's Fermi level to the bulk's HSE06 band edges through the electrostatic potential in that middle, with spin–orbit coupling in the valence edge. It and the interface energy are means of the cell's two interfaces. The interface energy is against the bulk semiconductor and the strained contact, whose strain energy is the learned potential's, at the chemical potentials given, which are in the middle of any range that is left free, and against the pure element for any added atoms. That with no reservoir has each cell at the potentials that favour it least, of those that the two crystals allow. A relaxation has settled once its forces are under 0.12 eV/Å and the next step promises under 0.03 eV, or once they are under 0.35 eV/Å and two steps have gained under 0.03 eV.", "check_against_measurements": {"summary": "This method failed its comparison with measurements on such contacts. Against published electron barriers of 13 contacts on GaN and AlN, it was 1.16 eV off (root mean square), though studies of n-type and p-type layers differ by more than that among themselves. Within one study, the difference between two contacts was 1.00 eV off, which is worse than the 0.42 eV of predicting none. AlGaN₂, BN, most compounds and interface energies are unchecked. That comparison came before the search was made to favour stoichiometric faces, and a rerun of most of its cases was still worse than predicting none. The calculated gaps of GaN and AlN are 3.15 and 5.61 eV, against a measured 3.43 (Liu et al., MRS Proceedings) and 6.02 (Physical Review B 82, 075208, 2010). So these values are this method's, and aren't known to be a real contact's.", "properties": {}}, "notes": ["with one cell, the barrier is that of the arrangement found, and another search could give a different one", "every interface is clean and at 0 K; the search lets the outer 3 to 4 Å of each crystal mix, which for a reactive metal can take up most or all of the contact, as that may be only 11 Å thick", "the search is short and can miss the lowest arrangement, and the barriers have no image lowering or band bending", "the k-mesh is shifted to leave out the zone's centre, so states at a band's very edge aren't sampled; a negative barrier means that the Fermi level lies in the band, and its size is rough", "VASP supplied the band edges' small steps from the k-mesh to the true extrema, and the spin–orbit shift", "in choosing the cells, any more or less N than a stoichiometric face has was priced at whichever end of the semiconductor's range of chemical potentials favours it least"], "electron_barrier_eV": 4.08, "hole_barrier_eV": 1.7, "hse06_band_gap_eV": 5.78, "interface_energy_J_per_m2": 1.15, "interface_energy_with_no_reservoir_J_per_m2": 4.36, "values_are": "means over the cells", "cells_without_a_result": 0, "barrier_standard_error_eV": 0.29, "barrier_standard_error_is": "from the difference between a cell's two interfaces", "chemical_potentials_against_the_elements_eV": {"B": -1.32, "N": -1.32, "Nb": -2.22, "O": -2.22}, "cells": [{"contact_face": "(110)", "contact_strains_percent": [4.9, 4.9], "area_angstrom2": 27.7, "formula": "B42N42Nb11O16", "electron_barrier_eV": 4.08, "hole_barrier_eV": 1.7, "interface_energy_J_per_m2": 1.15, "rough_electron_barriers_at_the_semiconductors_upper_and_lower_faces_from_the_field_in_its_middle_eV": [4.37, 3.79], "k_mesh": [6, 4, 1], "largest_force_eV_per_angstrom": 0.26, "relaxation_settled": true, "thickest_mixed_layer_angstrom": 0.0, "contact_atoms": 27, "contact_atoms_over_3.6_angstrom_from_the_semiconductors": 17, "structure_from_the_learned_potential": {"lattice_angstrom": [[2.555, 3.613, 0.0], [-5.11, 3.613, 0.0], [-1.73, -0.619, 31.66]], "species": ["O", "O", "Nb", "O", "O", "Nb", "O", "B", "N", "N", "N", "B", "B", "B", "B", "B", "N", "N", "N", "B", "N", "N", "N", "B", "B", "B", "B", "B", "N", "N", "N", "N", "N", "N", "B", "B", "B", "N", "N", "N", "B", "B", "B", "N", "N", "N", "B", "B", "B", "N", "N", "N", "B", "B", "B", "N", "N", "N", "B", "B", "B", "N", "N", "N", "B", "B", "B", "N", "N", "B", "N", "B", "B", "B", "N", "N", "N", "B", "B", "B", "N", "N", "N", "B", "B", "B", "N", "N", "B", "N", "B", "O", "O", "Nb", "O", "Nb", "O", "O", "Nb", "O", "O", "Nb", "Nb", "O", "Nb", "O", "O", "Nb", "Nb", "O", "Nb"], "cartesian_positions_angstrom": [[0.332, 1.556, -12.275], [-2.332, 3.779, -12.18], [1.423, 3.276, -12.212], [-2.423, 6.172, -10.957], [0.111, 4.16, -11.05], [-1.596, 4.508, -10.506], [-2.513, 3.022, -9.658], [-2.588, 3.626, -8.314], [-1.259, 4.482, -8.3], [1.284, 4.442, -8.256], [-3.843, 4.483, -8.248], [0.01, 0.195, -8.061], [0.03, 3.789, -8.05], [1.284, 1.79, -7.056], [-1.27, 5.429, -7.052], [-1.286, 1.809, -7.046], [-0.004, 2.688, -7.036], [-2.551, 6.29, -7.046], [-2.553, 2.685, -7.038], [-2.556, 3.61, -5.753], [-1.279, 4.518, -5.752], [-3.837, 4.511, -5.73], [-1.276, 0.899, -5.733], [-0.002, 3.614, -5.715], [0.001, -0.006, -5.722], [1.276, 1.802, -4.465], [-1.277, 5.417, -4.468], [-1.277, 1.807, -4.465], [-0.001, 2.709, -4.463], [-2.557, 2.707, -4.471], [-2.556, 6.316, -4.466], [-1.278, 4.517, -3.194], [-3.832, 4.517, -3.194], [-1.278, 0.903, -3.194], [-2.555, 3.613, -3.194], [-5.11, 3.613, -3.194], [0.0, 3.613, -3.194], [-2.555, 2.71, -1.916], [-2.555, 6.323, -1.916], [0.0, 2.71, -1.916], [-1.278, 5.42, -1.916], [1.278, 1.807, -1.916], [-1.278, 1.807, -1.916], [-1.278, 4.517, -0.639], [-3.832, 4.517, -0.639], [-1.278, 0.903, -0.639], [-2.555, 3.613, -0.639], [0.0, 0.0, -0.639], [0.0, 3.613, -0.639], [-2.555, 2.71, 0.639], [-2.555, 6.323, 0.639], [0.0, 2.71, 0.639], [-1.278, 5.42, 0.639], [-3.832, 5.42, 0.639], [-1.278, 1.807, 0.639], [-1.278, 4.517, 1.916], [-3.832, 4.517, 1.916], [-1.278, 0.903, 1.916], [-2.555, 3.613, 1.916], [-5.11, 3.613, 1.916], [0.0, 3.613, 1.916], [-2.555, 2.71, 3.194], [-2.555, 6.323, 3.194], [0.0, 2.71, 3.194], [-1.278, 5.42, 3.194], [1.278, 1.807, 3.194], [-1.278, 1.807, 3.194], [-1.277, 0.902, 4.463], [-1.279, 4.522, 4.467], [-0.004, 3.617, 4.467], [-3.831, 4.515, 4.473], [-2.552, 3.615, 4.47], [0.006, -0.006, 4.472], [-1.282, 1.813, 5.717], [-2.555, 6.326, 5.731], [-0.005, 2.716, 5.741], [-2.558, 2.717, 5.741], [-1.284, 5.427, 5.752], [1.284, 1.81, 5.755], [-0.025, 3.654, 7.018], [-1.287, 4.513, 7.022], [-1.281, 0.886, 7.03], [-3.833, 4.509, 7.047], [-2.561, 3.625, 7.069], [-5.084, 3.598, 7.076], [-1.317, 2.007, 8.015], [-2.546, 6.31, 8.242], [-0.024, 2.712, 8.24], [1.299, 1.918, 8.26], [-2.552, 2.651, 8.284], [-1.288, 5.489, 8.33], [-1.225, 4.568, 9.605], [-3.999, 5.107, 9.697], [0.026, 3.101, 10.401], [1.299, 4.396, 10.807], [-2.698, 4.447, 10.971], [-3.876, 2.937, 11.145], [-1.26, 3.503, 12.198], [2.333, 3.431, 12.344], [1.123, 4.463, 13.728], [-1.422, 6.283, 13.814], [-0.097, 2.65, 13.638], [-2.599, 4.448, 13.802], [1.175, 1.694, 15.117], [-0.15, 5.321, 15.175], [-1.357, 6.236, 16.656], [1.162, 4.446, 16.535], [-2.609, 4.439, 16.657], [-0.013, 2.576, 16.644], [-1.37, 3.544, 17.904], [2.404, 3.618, 18.095]]}, "structure_relaxed_in_r2scan": {"lattice_angstrom": [[2.555, 3.613, 0.0], [-5.11, 3.613, 0.0], [-1.755, -0.629, 31.635]], "species": ["O", "O", "Nb", "O", "O", "Nb", "O", "B", "N", "N", "N", "B", "B", "B", "B", "B", "N", "N", "N", "B", "N", "N", "N", "B", "B", "B", "B", "B", "N", "N", "N", "N", "N", "N", "B", "B", "B", "N", "N", "N", "B", "B", "B", "N", "N", "N", "B", "B", "B", "N", "N", "N", "B", "B", "B", "N", "N", "N", "B", "B", "B", "N", "N", "N", "B", "B", "B", "N", "N", "B", "N", "B", "B", "B", "N", "N", "N", "B", "B", "B", "N", "N", "N", "B", "B", "B", "N", "N", "B", "N", "B", "O", "O", "Nb", "O", "Nb", "O", "O", "Nb", "O", "O", "Nb", "Nb", "O", "Nb", "O", "O", "Nb", "Nb", "O", "Nb"], "cartesian_positions_angstrom": [[0.37, 1.544, -12.288], [-2.387, 3.811, -12.134], [1.3, 3.178, -12.135], [-2.531, 6.22, -10.846], [0.049, 4.214, -11.09], [-1.637, 4.581, -10.45], [-2.518, 3.039, -9.674], [-2.597, 3.624, -8.308], [-1.26, 4.47, -8.312], [1.277, 4.453, -8.273], [-3.849, 4.489, -8.273], [0.004, 0.2, -8.075], [0.035, 3.781, -8.048], [1.283, 1.799, -7.071], [-1.275, 5.429, -7.055], [-1.289, 1.819, -7.058], [-0.004, 2.695, -7.036], [-2.55, 6.303, -7.056], [-2.561, 2.687, -7.048], [-2.552, 3.613, -5.763], [-1.269, 4.516, -5.753], [-3.825, 4.521, -5.744], [-1.271, 0.904, -5.738], [0.007, 3.618, -5.719], [0.011, 0.01, -5.729], [1.286, 1.799, -4.471], [-1.276, 5.422, -4.472], [-1.274, 1.806, -4.468], [0.008, 2.706, -4.468], [-2.551, 2.71, -4.48], [-2.553, 6.324, -4.474], [-1.278, 4.517, -3.194], [-3.832, 4.517, -3.194], [-1.278, 0.903, -3.194], [-2.555, 3.613, -3.194], [-5.11, 3.613, -3.194], [0.0, 3.613, -3.194], [-2.555, 2.71, -1.916], [-2.555, 6.323, -1.916], [0.0, 2.71, -1.916], [-1.278, 5.42, -1.916], [1.278, 1.807, -1.916], [-1.278, 1.807, -1.916], [-1.278, 4.517, -0.639], [-3.832, 4.517, -0.639], [-1.278, 0.903, -0.639], [-2.555, 3.613, -0.639], [0.0, 0.0, -0.639], [0.0, 3.613, -0.639], [-2.555, 2.71, 0.639], [-2.555, 6.323, 0.639], [0.0, 2.71, 0.639], [-1.278, 5.42, 0.639], [-3.832, 5.42, 0.639], [-1.278, 1.807, 0.639], [-1.278, 4.517, 1.916], [-3.832, 4.517, 1.916], [-1.278, 0.903, 1.916], [-2.555, 3.613, 1.916], [-5.11, 3.613, 1.916], [0.0, 3.613, 1.916], [-2.555, 2.71, 3.194], [-2.555, 6.323, 3.194], [0.0, 2.71, 3.194], [-1.278, 5.42, 3.194], [1.278, 1.807, 3.194], [-1.278, 1.807, 3.194], [-1.276, 0.904, 4.47], [-1.28, 4.521, 4.473], [-0.003, 3.619, 4.466], [-3.832, 4.517, 4.472], [-2.556, 3.615, 4.473], [0.004, -0.003, 4.475], [-1.28, 1.824, 5.717], [-2.556, 6.33, 5.742], [0.002, 2.716, 5.741], [-2.556, 2.719, 5.747], [-1.284, 5.431, 5.754], [1.287, 1.807, 5.753], [-0.016, 3.659, 7.016], [-1.277, 4.523, 7.036], [-1.273, 0.897, 7.04], [-3.83, 4.512, 7.054], [-2.554, 3.639, 7.062], [-5.083, 3.596, 7.081], [-1.312, 2.002, 8.025], [-2.547, 6.297, 8.271], [-0.02, 2.708, 8.247], [1.294, 1.898, 8.25], [-2.542, 2.671, 8.301], [-1.27, 5.492, 8.3], [-1.149, 4.556, 9.618], [-4.042, 5.036, 9.681], [0.035, 3.085, 10.39], [1.286, 4.416, 10.838], [-2.67, 4.428, 10.864], [-3.857, 2.925, 11.149], [-1.268, 3.482, 12.206], [2.36, 3.429, 12.33], [1.12, 4.412, 13.707], [-1.376, 6.202, 13.783], [-0.083, 2.59, 13.605], [-2.606, 4.444, 13.743], [1.192, 1.623, 15.127], [-0.144, 5.256, 15.163], [-1.343, 6.147, 16.644], [1.184, 4.345, 16.519], [-2.571, 4.354, 16.61], [0.006, 2.504, 16.615], [-1.354, 3.444, 17.879], [2.424, 3.512, 18.033]]}}], "notes_on_the_results": {"notes": ["the search could add or remove atoms at the chemical potentials given, as if from a reservoir, and the interface energy includes what that gained; had the two crystals been their only source, with pure elements left over, the same cells would give 4.36 J/m², or less if those elements reacted in turn"]}, "run_times": ["structure search with the learned potential PET-MAD, 2 runs (111 to 246 atoms): 452 to 1,233 s each on 16 vCPUs (AMD EPYC, Intel Xeon).", "r²SCAN relaxation in our DFT code (111 atoms): 179 s on 16 vCPUs (AMD EPYC).", "r²SCAN single point in our DFT code (111 atoms): 139 s on 16 vCPUs (AMD EPYC)."]}